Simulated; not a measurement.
{"formula": "NaSO2", "space_group": "P2/c", "property": "phonon spectrum", "method": {"name": "harmonic phonons by finite displacements in r²SCAN", "program": "Our DFT code for the forces and phonopy 4.13 for the interpolation, with our own scripts for the force constants and sums", "known_error": "In our tests of r²SCAN, 11 of 136 crystals with a measured structure had an imaginary mode, and in 7 crystals whose lowest mode was at 20i to 73i cm⁻¹, VASP's lay within 9 cm⁻¹ of it."}, "notes": ["The force constants are from frozen waves at 8 distinct wavevectors, on a superlattice that is at least 12 Å across.", "The LO–TO splitting is from Born charges and ε∞ found by perturbation theory in our DFT code with r²SCAN.", "The optical frequencies at Γ are without the shift of the longitudinal modes.", "The zone's boundary is listed only where a wave doubles the cell.", "The dispersion's lines are in the reciprocal axes of the conventional cell, and run from Γ up to the wave that doubles the primitive cell. A point with * is interpolated, which is least sure for the lowest branches, and can make a real mode imaginary. At ζ = 0 the longitudinal modes have their shift for that direction. A mode with * that lies below the lowest calculated one may be the interpolation's own error.", "A negative frequency is an imaginary one.", "Wavevectors q are in the reciprocal axes of the conventional cell.", "The remaining notes are on the crystal's structure and ground state.", "The gap in r²SCAN is typically 20 to 30% too narrow, by our tests."], "caution": "Some of these results are doubtful; see the notes after them.", "values": {"has_imaginary_modes": true, "most_imaginary_frequency_cm-1": -20, "most_imaginary_at": "q = (0, 1/2, 0)", "highest_frequency_cm-1": 1132, "optical_frequencies_at_gamma_cm-1": [35, 73, 82, 88, 99, 100, 112, 112, 130, 141, 143, 166, 166, 167, 177, 190, 206, 208, 210, 235, 237, 244, 248, 266, 267, 268, 269, 303, 304, 370, 373, 418, 419, 502, 502, 538, 538, 914, 915, 1021, 1033, 1041, 1049, 1062, 1074], "highest_longitudinal_frequency_at_gamma_cm-1": 1132, "frequencies_at_zone_boundary_cm-1": {"q = (0, 1/2, 0)": [-20, 14, 49, 59, 59, 66, 85, 88, 100, 123, 133, 135, 143, 147, 159, 165, 169, 188, 196, 207, 210, 233, 239, 245, 247, 248, 265, 268, 268, 270, 302, 305, 372, 372, 417, 419, 506, 511, 538, 539, 914, 915, 1033, 1038, 1049, 1052, 1066, 1066], "q = (1/2, 1/2, 0)": [38, 43, 64, 81, 90, 91, 101, 112, 117, 123, 127, 141, 142, 144, 159, 168, 171, 171, 188, 193, 202, 209, 213, 233, 238, 243, 264, 271, 273, 279, 302, 313, 367, 371, 427, 427, 501, 502, 538, 545, 924, 957, 1005, 1025, 1060, 1064, 1064, 1070], "q = (1/2, 0, 0)": [45, 54, 56, 76, 83, 94, 99, 114, 120, 121, 127, 128, 132, 138, 166, 170, 173, 174, 191, 194, 194, 201, 224, 229, 231, 239, 266, 270, 271, 280, 305, 316, 369, 370, 421, 434, 499, 500, 540, 542, 923, 958, 1015, 1023, 1051, 1058, 1072, 1075], "q = (1/2, 1/2, 1/2)": [47, 47, 76, 76, 94, 94, 98, 98, 114, 114, 123, 123, 156, 156, 158, 158, 187, 187, 193, 193, 206, 206, 233, 233, 251, 251, 257, 257, 278, 278, 305, 305, 372, 372, 417, 417, 505, 505, 541, 541, 930, 930, 1012, 1012, 1041, 1041, 1102, 1102], "q = (0, 0, 1/2)": [49, 49, 74, 74, 85, 85, 96, 96, 120, 120, 129, 129, 142, 142, 168, 168, 173, 173, 191, 191, 205, 205, 220, 220, 243, 243, 267, 267, 274, 274, 302, 302, 369, 369, 430, 430, 500, 500, 541, 541, 935, 935, 1025, 1025, 1056, 1056, 1078, 1078], "q = (1/2, 0, 1/2)": [51, 51, 70, 70, 87, 87, 104, 104, 118, 118, 124, 124, 146, 146, 162, 162, 180, 180, 194, 194, 198, 198, 233, 233, 242, 242, 257, 257, 278, 278, 306, 306, 372, 372, 418, 418, 505, 505, 541, 541, 930, 930, 1016, 1016, 1043, 1043, 1114, 1114], "q = (0, 1/2, 1/2)": [60, 60, 72, 72, 78, 78, 103, 103, 119, 119, 129, 129, 147, 147, 166, 166, 178, 178, 195, 195, 205, 205, 225, 225, 243, 243, 266, 266, 274, 274, 302, 302, 369, 369, 428, 428, 500, 500, 542, 542, 931, 931, 1024, 1024, 1053, 1053, 1075, 1075]}, "dispersion_cm-1": {"(ζ, 0, 0)": {"ζ = 0": [0, 0, 0, 35, 73, 85, 88, 99, 100, 112, 112, 130, 141, 143, 166, 166, 168, 177, 190, 208, 210, 213, 235, 244, 248, 256, 266, 267, 268, 269, 303, 304, 370, 373, 419, 433, 502, 503, 538, 540, 914, 953, 1021, 1033, 1049, 1056, 1062, 1074], "ζ = 1/4*": [29, 36, 61, 71, 73, 85, 93, 96, 104, 118, 118, 135, 136, 140, 161, 166, 171, 183, 189, 191, 211, 214, 223, 229, 246, 249, 264, 270, 272, 278, 303, 309, 370, 371, 420, 433, 501, 501, 539, 541, 918, 955, 1018, 1028, 1050, 1057, 1066, 1075], "ζ = 1/2": [45, 54, 56, 76, 83, 94, 99, 114, 120, 121, 127, 128, 132, 138, 166, 170, 173, 174, 191, 194, 194, 201, 224, 229, 231, 239, 266, 270, 271, 280, 305, 316, 369, 370, 421, 434, 499, 500, 540, 542, 923, 958, 1015, 1023, 1051, 1058, 1072, 1075]}, "(0, ζ, 0)": {"ζ = 0": [0, 0, 0, 35, 73, 82, 99, 100, 112, 112, 118, 132, 141, 143, 166, 167, 172, 177, 190, 206, 210, 235, 237, 244, 248, 254, 266, 267, 269, 270, 303, 304, 370, 373, 418, 419, 502, 515, 538, 538, 914, 915, 1033, 1041, 1041, 1049, 1067, 1074], "ζ = 1/4*": [-25, 28, 43, 49, 56, 72, 92, 95, 101, 123, 128, 132, 143, 145, 162, 165, 171, 184, 193, 207, 210, 234, 238, 244, 248, 251, 265, 268, 268, 270, 303, 305, 371, 373, 417, 419, 504, 514, 538, 539, 914, 915, 1033, 1039, 1045, 1050, 1066, 1071], "ζ = 1/3*": [-26, 35, 45, 54, 54, 68, 89, 92, 100, 123, 131, 133, 144, 146, 160, 165, 170, 186, 194, 207, 210, 234, 239, 244, 248, 249, 265, 268, 268, 270, 302, 305, 371, 373, 417, 419, 505, 513, 538, 539, 914, 915, 1033, 1039, 1047, 1051, 1066, 1069], "ζ = 1/2": [-20, 14, 49, 59, 59, 66, 85, 88, 100, 123, 133, 135, 143, 147, 159, 165, 169, 188, 196, 207, 210, 233, 239, 245, 247, 248, 265, 268, 268, 270, 302, 305, 372, 372, 417, 419, 506, 511, 538, 539, 914, 915, 1033, 1038, 1049, 1052, 1066, 1066]}, "(0, 0, ζ)": {"ζ = 0": [0, 0, 0, 35, 73, 82, 88, 99, 100, 112, 112, 130, 141, 143, 166, 166, 167, 177, 190, 208, 210, 224, 235, 243, 244, 248, 267, 268, 269, 269, 303, 304, 370, 373, 419, 433, 502, 503, 538, 538, 914, 941, 1021, 1033, 1049, 1062, 1074, 1081], "ζ = 1/4*": [26, 42, 54, 74, 80, 81, 89, 97, 108, 109, 121, 128, 138, 146, 164, 166, 171, 176, 189, 196, 217, 221, 222, 224, 247, 248, 268, 269, 272, 272, 301, 303, 370, 370, 424, 433, 501, 502, 539, 540, 922, 940, 1022, 1031, 1052, 1058, 1078, 1079], "ζ = 1/2": [49, 49, 74, 74, 85, 85, 96, 96, 120, 120, 129, 129, 142, 142, 168, 168, 173, 173, 191, 191, 205, 205, 220, 220, 243, 243, 267, 267, 274, 274, 302, 302, 369, 369, 430, 430, 500, 500, 541, 541, 935, 935, 1025, 1025, 1056, 1056, 1078, 1078]}}, "density_of_states": {"bin_width_cm-1": 100, "percent_of_modes": [14, 27, 21, 8, 4, 8, 0, 0, 0, 4, 12, 1], "percent_imaginary": 0.1}, "mean_frequency_cm-1": null, "zero_point_energy_meV_per_atom": null, "vibrational_entropy_J_per_K_mol_atoms": null, "isochoric_heat_capacity_J_per_K_mol_atoms": null}, "structure": {"cell": {"a": 6.414, "b": 6.438, "c": 6.588, "beta": 119.54}, "sites": [["Na", "4g", 0.237, 0.1506, 0.0212], ["S", "4g", 0.3073, 0.3474, 0.5705], ["O", "4g", 0.1801, 0.1895, 0.6428], ["O", "4g", 0.3833, 0.2414, 0.413]], "relaxed_in": "r²SCAN", "starting_structure": "a measured one from the Crystallography Open Database"}, "ground_state": {"method": "r²SCAN", "program": "our DFT code", "energy_above_hull_meV_per_atom": 185, "magnetic_order": "none"}, "notes_on_the_results": {"notes": ["There are imaginary modes at 1 of the 8 wavevectors that were calculated. The lowest calculated mode is 20i cm⁻¹ at q = (0, 1/2, 0). It has 43% of its kinetic energy on O, 31% on Na and 26% on S. So the crystal would probably distort at 0 K, unless zero-point motion prevents it. Heat can make such a structure stable, which harmonic phonons can't show.", "The sums over the modes don't count as values, since they need every mode to be real. With every imaginary mode taken as a real one of the same size, the sums over the zone give a mean frequency of 361 cm⁻¹, a zero-point energy of 67.1 meV per atom, and at 298 K an entropy of 24.4 and a heat capacity of 19.1 J/(K·mol of atoms). The lowest gap in the spectrum runs from 284 to 298 cm⁻¹."]}, "run_times": {"this_property": ["Our DFT code, r²SCAN single point (16 atoms, 96 k-points): 29 s on 4 vCPUs (Intel Xeon).", "Our DFT code, r²SCAN single point, 108 runs: from 10 s (16 atoms, 96 k-points) to 41 s (32 atoms, 48 k-points) on 16 vCPUs (Intel Xeon), summing to 40 min.", "Our DFT code, r²SCAN DFPT permittivity and Born charges with their ground state (16 atoms, 72 k-points, further k-points of its own for the field's response): 23 s on 16 vCPUs (Intel Xeon).", "phonopy, phonon spectrum and thermal properties from given force constants (16 atoms): 6 s on 4 vCPUs (AMD EPYC).", "phonopy, phonon density of states from given force constants (16 atoms): 3 s on 4 vCPUs (AMD EPYC).", "phonopy, phonon dispersion from given force constants (16 atoms): 2 s on 4 vCPUs (AMD EPYC).", "Together these used 11 vCPU-hours."]}}